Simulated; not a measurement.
{"formula": "Li2CN2", "space_group": "I4/mmm", "property": "point defect", "of": {"defect": "interstitial H"}, "method": {"name": "r²SCAN supercell at one k-point, searched from several starting structures in PBEsol, corrected for its size, and set against HSE06's band edges", "program": "VASP 6.6.1, with our DFT code for the band edges and the permittivity, and pydefect 0.10.1 for the correction", "known_error": "Hydrogen's levels were 0.07 eV from measured ones on average in eight semiconductors, though in wide gaps it came out deep where a shallow state is also seen; formation energies were 0.5 eV off for Schottky and Frenkel pairs, nearly all in halides, and a like calculation of neutral oxygen vacancies was 0.8 eV off."}, "notes": ["Charges from +1 to −1 were calculated, in a supercell of 80 atoms whose images lie 10.3 Å apart. There, at one mean-value k-point, away from Γ, VASP relaxed eight defect structures with PBEsol, and then, with r²SCAN, the best at each charge that the defect held. A relaxation stops, often at its first step in the second functional, once it is predicted to gain under 4 meV more in the first or 8 meV in the second, and that gain is counted. One that runs out of steps may have up to 50 meV left. The size correction (after Kumagai and Oba) uses a static permittivity of 4.0 to 7.0 by axis.", "Only its likeliest places were calculated, so a lower one may have been missed. Only the nearest neighbours are listed, so longer bonds may be left out. HSE06 often makes so wide a gap too narrow, by a few tenths of an eV or, in the widest, by over 2 eV, so levels may lie further from one edge or both than is given, and one just inside the true gap may be missed. The edges' error also passes into the formation energies of charged states, and of those with a shallow or localised carrier.", "The remaining notes are on the crystal's structure and ground state.", "The gap in r²SCAN is typically 20 to 30% too narrow, by our tests."], "caution": "The crystal's structure or ground state is in some doubt; see the notes after the results.", "values": {"host_band_gap_eV": 4.89, "stable_charges": [1, -1], "transition_levels": [{"charges": "+1/-1", "above_valence_band_eV": 2.78, "below_conduction_band_eV": 2.11}], "formation_energy_with_fermi_level_at_valence_band_top_eV": {"+1": -0.04, "0": 3.29, "-1": 5.52}, "formation_energy_with_fermi_level_in_mid_gap_eV": 2.41, "growth_for_these_energies": {"favours_the_defect": "most", "chemical_potentials_from_elements_at_0_K_eV": {"H": -0.71}, "in_equilibrium_with": ["H₂ gas at 1000 K and 1 bar"]}}, "structure": {"cell": {"a": 3.656, "c": 8.705}, "sites": [["Li", "4d", 0, 0.5, 0.25], ["C", "2a", 0, 0, 0], ["N", "4e", 0, 0, 0.141]], "relaxed_in": "r²SCAN", "starting_structure": "a measured one from the Crystallography Open Database"}, "ground_state": {"method": "r²SCAN", "program": "our DFT code", "energy_above_hull_meV_per_atom": 0, "magnetic_order": "none"}, "notes_on_the_results": {"notes": ["Aligned by the mean electrostatic potential, HSE06's valence-band top lies 0.53 eV below r²SCAN's, and its conduction-band bottom 0.29 eV above r²SCAN's, whose gap is 4.07 eV with the supercell's settings. Unless it is said below, a deep level stays put while those edges move, so its depth changes by that edge's shift.", "The level (+1/−1) takes more than one electron at once (negative U), and there the charge 0 lies 0.54 eV higher.", "At a charge of +1, it has 1 N at 1.04 Å, and one Li atom has moved 1.1 Å away from it. At a charge of −1, it has 1 C at 1.18 Å.", "H₂ is taken as no richer than at 1000 K and 1 bar, and all else is at 0 K. With the Fermi level less than 0.04 eV above the valence-band top its energy is below zero, so it would form until it had pushed the Fermi level back.", "The remaining notes are on the crystal's structure and ground state.", "Learned potentials relaxed some other structures of this formula and put them higher, and DFT didn't calculate them, so one may still be lower."]}, "run_times": {"this_property": ["Our DFT code, r²SCAN single point (5 atoms, 147 k-points): 4 s on 4 vCPUs (AMD EPYC).", "Our DFT code, HSE06 single point with band energies (5 atoms, 75 k-points, bands at 1 k-point): 4 s on 16 vCPUs (AMD EPYC).", "Our DFT code, r²SCAN single point with band energies (5 atoms, 432 k-points, bands at 4 k-points): 5 s on 4 vCPUs (AMD EPYC).", "Our DFT code, r²SCAN DFPT Γ-point phonons, permittivity and Born charges with their ground state (5 atoms, 147 k-points, further k-points of its own for the field's response): 12 s on 4 vCPUs (AMD EPYC).", "pydefect, finite-size charge corrections, 8 runs: 2 to 5 s each on 4 vCPUs (AMD EPYC), summing to 26 s.", "Its runs, timed or not, include those on the perfect crystal, and any on an element, but not those behind its hull of competing phases."]}}